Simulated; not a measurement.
{"formula": "ZrSnO3", "space_group": "R-3", "property": "Bader charges", "method": {"name": "r²SCAN+rVV10, with Bader's analysis of the density", "program": "our DFT code", "known_error": "In our tests on over 100 crystals, our DFT code's and VASP's mean charges of an element differed by 0.01 e in the median, and by about 0.3 e at most, in perchlorates, where our DFT code's match a calculation with all the electrons."}, "notes": ["A Bader charge is not an oxidation state: in a salt it's usually smaller, and in an alloy it also counts how the atoms share the space.", "Our own script averages the atoms' charges, and gives any maximum of the density on a bond between two like atoms of a non-metal or metalloid to those atoms.", "The values leave out spin–orbit coupling.", "The remaining notes are on the crystal's structure and ground state.", "The gap in r²SCAN+rVV10 is typically 20 to 30% too narrow, by our tests."], "structure": {"cell": {"a": 5.425, "c": 20.283}, "sites": [["Zr", "6c", 0, 0, 0.1677], ["Sn", "6c", 0, 0, 0.392], ["O", "18f", 0.0017, 0.3425, 0.5542]], "relaxed_in": "r²SCAN+rVV10", "starting_structure": "a calculated one from the Alexandria database"}, "values": {"mean_charges_e": {"Zr": 2.64, "Sn": 1.4, "O": -1.35}, "mean_basin_volumes_Å3": {"Zr": 10.1, "Sn": 27.4, "O": 15.7}}, "ground_state": {"method": "r²SCAN+rVV10", "program": "our DFT code", "energy_above_hull_meV_per_atom": 165, "magnetic_order": "none"}, "run_times": {"this_property": ["Our DFT code, r²SCAN+rVV10 single point with Bader charges (10 atoms, 245 k-points): 19 s on 4 vCPUs (AMD EPYC)."]}}